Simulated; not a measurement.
{"material": "amorphous Sb₃₇Ge₂₇Te₃₆", "nominal_atomic_percent": {"Ge": 27.0, "Sb": 37.0, "Te": 36.0}, "how_its_cells_were_made": "A learned potential (a NEP) cooled 6 melts of about 100 atoms (starting temperature 1200 K) at 0.7 K/ps, under 0.3 GPa, and another, PET-MAD, annealed them. VASP, in r²SCAN+rVV10 without spin, then relaxed each glass's atoms and volume at 0 K. The melts were cooled under a load, which was chosen to bring six trial glasses near their measured densities. So fast a quench leaves more disorder than a real glass has, and the composition may really crystallise or unmix.", "cell": "Number 3 of 6. One cell's values scatter about the glass's.", "atoms_in_the_cell": {"Ge": 26, "Sb": 36, "Te": 35}, "structure": {"method": "A learned potential's quench, last relaxed in r²SCAN+rVV10 by our DFT code.", "cubic_cell_side_angstrom": 14.617, "positions_angstrom": {"Ge": [[13.82, 2.37, 7.69], [5.14, 1.61, 7.39], [0.71, 7.16, 1.09], [1.37, 13.19, 3.8], [8.6, 11.57, 10.59], [12.98, 4.23, 11.18], [2.86, 2.31, 7.98], [6.75, 11.97, 6.22], [2.89, 2.4, 4.2], [2.62, 3.4, 10.3], [2.23, 4.91, 12.43], [11.67, 1.59, 8.63], [12.63, 13.58, 5.39], [3.12, 14.07, 11.32], [10.31, 11.85, 1.69], [1.75, 8.18, 4.67], [7.78, 10.9, 8.28], [14.49, 4.7, 13.13], [0.92, 9.13, 2.58], [7.25, 13.61, 2.19], [6.6, 1.18, 10.82], [13.7, 6.91, 13.91], [9.83, 6.15, 12.72], [7.58, 14.28, 12.55], [1.02, 0.85, 4.64], [11.44, 6.13, 14.56]], "Sb": [[7.8, 6.44, 4.5], [5.72, 5.52, 11.92], [1.04, 10.45, 13.01], [1.81, 7.14, 10.94], [7.99, 6.44, 7.36], [6.36, 3.96, 7.84], [5.75, 2.67, 1.19], [4.8, 8.25, 1.84], [10.33, 5.08, 4.14], [14.15, 12.64, 9.52], [3.13, 6.73, 0.02], [13.92, 8.44, 11.76], [13.28, 10.35, 3.25], [8.4, 0.68, 0.39], [10.57, 5.07, 7.03], [8.21, 3.19, 9.87], [8.39, 8.4, 13.02], [3.46, 8.77, 12.68], [6.46, 3.21, 3.93], [11.93, 9.94, 0.69], [5.07, 0.86, 4.83], [9.08, 9.02, 4.73], [8.14, 4.08, 12.92], [1.06, 0.47, 7.29], [14.52, 6.86, 6.19], [14.33, 0.09, 13.21], [6.67, 14.41, 8.56], [13.12, 1.2, 3.78], [4.56, 12.6, 7.68], [7.97, 13.99, 4.85], [2.96, 10.43, 1.47], [3.82, 12.11, 3.65], [5.35, 10.14, 9.11], [14.12, 3.13, 0.69], [6.3, 9.86, 4.7], [9.47, 2.43, 7.37]], "Te": [[2.73, 10.21, 6.04], [7.2, 7.63, 10.59], [12.63, 10.5, 8.36], [0.08, 5.15, 2.63], [10.38, 12.33, 4.41], [10.35, 9.9, 11.69], [10.23, 7.86, 1.56], [2.79, 4.2, 6.14], [0.87, 0.96, 10.79], [9.66, 13.91, 11.02], [0.09, 8.62, 8.42], [5.2, 8.35, 6.86], [12.35, 7.82, 4.76], [3.07, 3.43, 1.77], [0.31, 11.8, 5.79], [13.01, 12.39, 12.11], [7.82, 11.19, 1.42], [9.14, 2.46, 3.67], [11.43, 13.71, 7.87], [14.5, 4.52, 9.03], [4.57, 2.34, 11.98], [11.21, 6.06, 10.5], [13.14, 3.5, 5.45], [2.26, 13.76, 13.87], [2.0, 11.39, 10.51], [14.21, 12.92, 1.88], [11.35, 3.61, 0.68], [7.07, 5.24, 0.68], [9.53, 9.04, 7.57], [4.79, 14.01, 1.52], [6.46, 11.9, 12.08], [4.4, 5.46, 9.31], [3.84, 6.75, 4.02], [10.92, 14.11, 0.52], [11.76, 1.92, 11.25]]}}, "density": {"method": "The volume that VASP's r²SCAN+rVV10 gave after the learned potential's quench.", "known_error": "It was about 4% under the measured density in 32 chalcogenide glasses and films.", "g_per_cm3": 5.71}, "thermal_conductivity": {"method": "Calculated by the harmonic theory of Allen and Feldman, in r²SCAN+rVV10 without spin, by our plane-wave PAW DFT code. That relaxed the cell's atoms again at its volume, to 0.003 eV/Å, and found its force constants by perturbation theory, at 300 eV and Γ. They were interpolated to 4×4×4 wavevectors. The long-ranged forces of the Born charges are left out in this cell, where the filled and empty levels at that k-point, which may be a defect's, lie within 0.5 eV, and the levels there are smeared by 0.05 eV. A mode's diffusivity sums its couplings to the others by the heat flux, and we gave that sum's delta function a Gaussian's standard deviation of 0.32 meV, which is four spacings of the lower half of the modes. The modes have Bose–Einstein statistics, and the structure is frozen at every temperature. Anharmonicity, the long free paths of sound waves, any electrons' heat and a film's interfaces are left out.", "known_error": "It usually reads low, and it failed its check on changes. For about 35 chalcogenide glasses and films at room temperature, it gave a median of about 0.75 of the measured value, and 0.6 to 1.15 for eight in ten. Most bulk selenides read about 0.7, as did Ge₂Sb₂Te₅, the best-measured film, while one laboratory's films and two Te-rich glasses mostly read high. It followed the changes among bulk Ge–Ga–Se glasses, but among like tellurides it did worse than assuming none. Other temperatures are unchecked, and many such glasses soften or crystallise below 600 K.", "at_300_k_w_per_m_k": 0.144, "along_x_y_and_z_at_300_k_w_per_m_k": [0.14, 0.155, 0.138], "by_temperature_w_per_m_k": {"100 K": 0.135, "150 K": 0.141, "200 K": 0.143, "250 K": 0.144, "300 K": 0.144, "400 K": 0.145, "500 K": 0.145, "600 K": 0.145}}, "run_times": ["r²SCAN+rVV10 relaxation, perturbation theory and Allen–Feldman sums in our DFT code (97 atoms): 948 s on 16 vCPUs (AMD EPYC)."]}